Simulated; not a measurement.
{"property": "formation energy and charge levels of a defect in a 2D semiconductor or insulator", "host": "monolayer WSe₂ (2H) under 2% biaxial compression", "formula": "WSe2", "defect": "an adatom of Bi", "symbol": "Bi_ad", "series": ["Adatoms on monolayer WSe₂ under 2% biaxial compression, with what is put in changing", "Bi_ad in monolayer WSe₂, with the biaxial strain changing"], "method": "Plane-wave PAW DFT in our DFT code, on a free-standing monolayer that repeats only in its plane, with no symmetry and no vibrations. r²SCAN+rVV10 made 105 rough relaxations in a cell of 48 sites at one k-point, from different sites, remade bonds, random moves and net spins, and from the lowest neutral shapes among 120 relaxations in a learned potential. The search had no starts from the learned potential PET-MAD. In 3,051 other cases its starts gave a neutral form over 0.1 eV (4% of a typical gap) below the other first starts' in 1.0%, and such a form of another defect in 2.4%. That test covered only neutral states. r²SCAN+rVV10 relaxed the lowest few at each charge in the main cell of 108 sites at Γ, and HSE06, which has no dispersion here, relaxed the lowest few of those, and each charge's shape at the next. r²SCAN+rVV10 also tried HSE06's lowest. rev-vdW-DF2 relaxed only r²SCAN+rVV10's lowest, or failing that HSE06's. Each of these three functionals has its own lattice, which is strained and held. Forces were brought under 0.025 eV/Å. The charges from −2 to +2 were tried. The screened hybrid is a single point on HSE06's structure. It is r²SCAN with a share of exact exchange that follows the sheet's calculated screening, from 7% at short range to 100% at long range. Spin–orbit coupling is only in the values that name it, which are single points with any moment along the normal. Each listed charge's lowest state in the main cell was tested by our DFT code's search for lower electronic states. A charged cell is corrected to a lone defect by our own form of the dielectric-slab correction (after Komsa and others, Phys. Rev. X 4, 031044), with r²SCAN+rVV10's static polarisabilities and the far atoms' potentials. VASP 6.6.1 repeated r²SCAN+rVV10's structures as single points.", "lab_check_and_known_error": "This kind missed its lab check for levels, sites and ionisation energies, and passed it for the type of doping. The levels were measured by tunnelling in Mo and W dichalcogenides on substrates, while these sheets are free, and are themselves uncertain by 0.1 to 0.35 eV. With spin–orbit shifts added, HSE06's one-electron levels missed 21 measured depths by 0.30 eV on average (14% of the gap, against a mark of 10%), mostly by being shallower, and ordered 87% of clearly different pairs rightly. Its charge transition levels missed 12 by 0.29 eV (15%), the screened hybrid's by 0.27 (14%), and both ordered only 55% rightly. HSE06 had the measured type of doping in 24 of 26 cases, and the site, shape or spin in 10 of 14, some of them measured on thicker crystals, and two hosts' ionisation energies missed by 3% on average. Before doubtful measurements were set aside those were 25 of 29, 10 of 15 and, for three hosts, 6%. No formation energy was checked against a measurement. In r²SCAN+rVV10, and mostly in Mo and W dichalcogenides, a cell about twice as large moved formation energies and levels by 0.02 eV on average (under 1% of the mean energy or gap), though a shallow carrier's can move by 0.2. In that functional VASP repeated 49 formation energies to 0.02 eV on average (0.7% of their mean size), and 99 levels to under 0.01 eV (0.3% of the gap). In 59 cases from across this kind, a search with three times the starts found an HSE06 state that was over 0.1 eV lower (4% of a typical gap) at 10 of 195 charges, by up to 0.85 eV, though at none in a Mo or W dichalcogenide.", "definitions": "A defect counts as named while its guests stay near their sites and no other atom leaves its own by most of a bond. Other defects of the same atoms, such as swaps, weren't searched in full. Charge transition levels are thermodynamic, between the lowest shapes and spins found at each charge, and include the weakly screened energy of charging a sheet in vacuum. Of the band gaps, only the screened hybrid's and G₀W₀'s have that energy too, so a level just beyond another method's edge (a negative depth) can be inside a free sheet's gap. The screened hybrid's depths can be a few tenths of an eV too large, as its gap is mostly wider than G₀W₀'s and lacks spin–orbit coupling. A substrate or a dielectric would narrow the gap, and make donors and acceptors shallower. A carrier spreads over the cell if its mean weight on the outer half of the atoms is over 60% of that on all. A charge that is only such a carrier isn't counted, and a method that doesn't hold a charge has no value for its levels. A defect that is positive at mid-gap acts as a donor, and one that is negative as an acceptor, while a neutral one may still be a deep trap. There two charges are given where a level lies within 0.1 eV, and a neutral defect's spread carrier counts as given up. The screening length is 2π times the in-plane polarisability. One-electron levels are Kohn–Sham eigenvalues above that method's valence band, aligned by the far atoms with no charge correction. They're among the ten bands on either side of the last filled one, less those that spread over the cell. Without spin or spin–orbit coupling each holds two electrons. HSE06's solid reservoirs have r²SCAN+rVV10's cells, which are scaled to its own minimum unless they hold layers, chains or molecules. In a limit that is rich in one of the host's elements, the monolayer sets the other's, and no further compound is considered. A method in which the monolayer is unstable against its elements has no such limits. Heights count from the bent sheet, and nearest atoms are in Å from the defect's middle, with z along the normal. Moments are Hirshfeld's. A small v is a vacancy.", "notes": ["Bi_ad(+1) ended with other moments in r²SCAN+rVV10 with spin–orbit coupling than it started with.", "Bi_ad(0) has its shortest bond at 3.69 Å in r²SCAN+rVV10, which has dispersion, against HSE06's 4.02.", "At the charge +2, HSE06 didn't hold a further hole at the defect.", "At the charge -2, r²SCAN+rVV10 didn't hold a further electron at the defect.", "In HSE06 the charge +1 is stable over less than 0.15 eV, which is within the method's error.", "In the screened hybrid the charge -1 is stable over less than 0.15 eV, which is within the method's error."], "host_values": {"lattice_constants_Å": {"HSE06": [3.221], "r²SCAN+rVV10": [3.233], "rev-vdW-DF2": [3.238]}, "bonds_in_HSE06_Å": {"W–Se": [2.51]}, "band_gap_eV": {"HSE06": 2.15, "screened hybrid": 2.67, "r²SCAN+rVV10": 1.77, "rev-vdW-DF2": 1.55, "r²SCAN+rVV10 with spin–orbit coupling": 1.42}, "valence_band_from_the_vacuum_eV": {"HSE06": -5.4, "screened hybrid": -5.7, "r²SCAN+rVV10": -5.26, "rev-vdW-DF2": -5.24, "r²SCAN+rVV10 with spin–orbit coupling": -5.03}, "static_screening_length_in_r²SCAN+rVV10_Å": 43.5, "formation_energy_eV_per_formula_unit": {"HSE06": -1.9, "r²SCAN+rVV10": -1.58, "rev-vdW-DF2": -1.44}}, "formation_energy_when_neutral_eV": {"from solid Bi (R-3m)": {"HSE06": 2.25, "r²SCAN+rVV10": 2.26, "rev-vdW-DF2": 2.45, "r²SCAN+rVV10 in VASP": 2.24}}, "energy_released_as_the_free_neutral_atom_joins_the_sheet_eV": {"HSE06": 0.05, "r²SCAN+rVV10": 0.29, "rev-vdW-DF2": 0.34}, "charge_with_the_Fermi_level_at_mid_gap": {"HSE06": "0", "screened hybrid": "0", "r²SCAN+rVV10": "0", "rev-vdW-DF2": "0"}, "charges_stable_within_the_gap": {"HSE06": [1, 0], "screened hybrid": [1, 0, -1]}, "charge_transition_levels": [{"transition": "(+1/0)", "from_the_vacuum_eV": {"HSE06": -5.31, "screened hybrid": -5.35, "r²SCAN+rVV10": -5.28, "rev-vdW-DF2": -5.22, "r²SCAN+rVV10 with spin–orbit coupling": -5.18, "r²SCAN+rVV10 in VASP": -5.29}, "above_the_valence_band_eV": {"HSE06": 0.1, "screened hybrid": 0.35, "r²SCAN+rVV10": -0.02, "rev-vdW-DF2": 0.01, "r²SCAN+rVV10 with spin–orbit coupling": -0.15}, "below_the_conduction_band_eV": {"HSE06": 2.05, "screened hybrid": 2.32, "r²SCAN+rVV10": 1.78, "rev-vdW-DF2": 1.53, "r²SCAN+rVV10 with spin–orbit coupling": 1.57}}, {"transition": "(0/-1)", "from_the_vacuum_eV": {"HSE06": -3.08, "screened hybrid": -3.14, "r²SCAN+rVV10": -3.21, "rev-vdW-DF2": -3.51, "r²SCAN+rVV10 with spin–orbit coupling": -3.25, "r²SCAN+rVV10 in VASP": -3.21}, "above_the_valence_band_eV": {"HSE06": 2.32, "screened hybrid": 2.56, "r²SCAN+rVV10": 2.05, "rev-vdW-DF2": 1.73, "r²SCAN+rVV10 with spin–orbit coupling": 1.78}, "below_the_conduction_band_eV": {"HSE06": -0.17, "screened hybrid": 0.11, "r²SCAN+rVV10": -0.29, "rev-vdW-DF2": -0.18, "r²SCAN+rVV10 with spin–orbit coupling": -0.36}}], "agreement_of_the_methods": "HSE06, r²SCAN+rVV10 and rev-vdW-DF2 agree on the sign of the formation energy from the elements, and span 0.20 eV, or 8% of the largest. HSE06, screened hybrid, r²SCAN+rVV10 and rev-vdW-DF2 agree on its charge at mid-gap. From the vacuum, the 4 functionals' (+1/0) levels span 0.13 eV, or 6% of HSE06's gap. From the vacuum, the 4 functionals' (0/-1) levels span 0.43 eV, or 20% of HSE06's gap.", "states": [{"charge": 1, "method": "HSE06", "net_spin_μB": 2, "structure": "One Bi lies 2.63 Å beyond the sheet's outer plane of atoms, in line with a site of Se along the normal, with 1 Se at 2.70 Å.", "largest_moments_μB": ["Bi 1.77"], "Bader_charges_e": ["Bi +0.57"], "one_electron_levels_in_the_gap_eV": {"HSE06": ["1.21: up, empty, 48% on Bi, 29% on Se, 23% on W", "0.90 (×2): down, empty, 73% on Bi, 16% on Se, 11% on W", "1.64: down, empty, 40% on Bi, 32% on Se, 28% on W"], "r²SCAN+rVV10 with spin–orbit coupling": ["0.17 (×2): empty", "1.19 (×2): empty"]}, "charge_correction_eV": 0.96, "nearest_atoms": ["Bi 0.00 0.00 4.33", "Se 0.01 0.00 1.63", "Se -3.23 0.00 1.70", "Se -1.61 -2.81 1.70", "Se -1.61 2.81 1.70", "Se 1.63 -2.81 1.70", "Se 1.63 2.81 1.70", "Se 3.25 0.00 1.70"]}, {"charge": 0, "method": "HSE06", "net_spin_μB": 3, "structure": "One Bi lies 3.56 Å beyond the sheet's outer plane of atoms, in a hollow, with 3 Se at 4.02 Å. No covalent bond's length joins the Bi to the sheet.", "largest_moments_μB": ["Bi 2.80"], "Bader_charges_e": ["Bi +0.04"], "one_electron_levels_in_the_gap_eV": {"HSE06": ["2.05: down, empty, 42% on Se, 38% on W, 20% on Bi"], "r²SCAN+rVV10 with spin–orbit coupling": ["0.37: filled", "1.37: empty"]}, "nearest_atoms": ["Bi 0.00 0.00 5.25", "Se 1.61 0.93 1.69", "Se -1.61 0.93 1.69", "Se 0.00 -1.87 1.69", "Se 0.00 3.72 1.69", "Se -3.22 -1.86 1.69", "Se 3.22 -1.86 1.69"], "next_states_found": [{"higher_by_eV": {"HSE06": 0.41}, "net_spin_μB": 1, "structure": "One Bi lies 2.62 Å beyond the sheet's outer plane of atoms, in line with a site of Se along the normal, with 1 Se at 2.66 Å."}]}, {"charge": -1, "method": "HSE06", "net_spin_μB": 2, "structure": "One Bi lies 3.01 Å beyond the sheet's outer plane of atoms, in a hollow, with 3 Se at 3.51 Å.", "largest_moments_μB": ["Bi 2.17"], "Bader_charges_e": ["Bi -0.18"], "one_electron_levels_in_the_gap_eV": {"HSE06": ["0.29 (×2): up, filled, 85% on Bi, 10% on Se, 5% on W", "0.91: up, filled, 65% on Bi, 20% on Se, 16% on W", "1.75: down, filled, 35% on Se, 33% on W, 32% on Bi"], "r²SCAN+rVV10 with spin–orbit coupling": ["0.08: filled", "0.75: filled", "1.32: filled"]}, "charge_correction_eV": 0.93, "nearest_atoms": ["Bi 0.00 0.00 4.71", "Se 1.60 0.92 1.73", "Se 0.00 -1.85 1.73", "Se -1.60 0.92 1.73", "Se 0.00 3.72 1.70", "Se 3.22 -1.86 1.70", "Se -3.22 -1.86 1.70"], "next_states_found": [{"higher_by_eV": {"HSE06": 0.05}, "net_spin_μB": 0, "structure": "One Bi lies 2.55 Å beyond the sheet's outer plane of atoms, in line with a site of Se along the normal, with 1 Se at 2.58 Å."}, {"higher_by_eV": {"HSE06": 0.06}, "net_spin_μB": 2, "structure": "One Bi lies 3.19 Å beyond the sheet's outer plane of atoms, in line with a site of W along the normal, with 3 Se at 3.65 and 3.67 (×2) Å. No covalent bond's length joins the Bi to the sheet."}]}], "lowest_neutral_shapes_of_the_search": [{"method": "r²SCAN+rVV10, roughly, in the small cell", "above_the_lowest_eV": 0.0, "net_spin_μB": 3, "structure": "One Bi lies 3.20 Å beyond the sheet's outer plane of atoms, in a hollow, with 3 Se at 3.70 Å. No covalent bond's length joins the Bi to the sheet."}, {"method": "r²SCAN+rVV10, roughly, in the small cell", "above_the_lowest_eV": 0.35, "net_spin_μB": 1, "structure": "One Bi lies 2.60 Å beyond the sheet's outer plane of atoms, in line with a site of Se along the normal, with 1 Se at 2.65 Å."}, {"method": "r²SCAN+rVV10, roughly, in the small cell", "above_the_lowest_eV": 0.47, "net_spin_μB": 1, "structure": "One Bi lies 2.90 Å beyond the sheet's outer plane of atoms, in a hollow, with 3 Se at 3.45 (×2) and 3.46 Å."}, {"method": "r²SCAN+rVV10, roughly, in the small cell", "above_the_lowest_eV": 0.49, "net_spin_μB": 1, "structure": "One Bi lies 2.94 Å beyond the sheet's outer plane of atoms, bridging two atoms, with 2 Se at 3.37 and 3.41 Å."}], "run_times": ["r²SCAN+rVV10 single point in our DFT code (48 atoms): 22 s on 4 vCPUs (AMD EPYC).", "r²SCAN+rVV10 rough relaxations of the search, up to eight in turn, in our DFT code, 17 runs (49 atoms): 394 to 7,840 s each on 4 vCPUs (AMD EPYC 9755).", "relaxations with a learned potential, and not DFT (49 atoms): 5 s on one shared H100.", "r²SCAN+rVV10 single point in our DFT code, 5 runs (108 to 109 atoms): 87 to 241 s each on 16 vCPUs (AMD EPYC 9755, Intel Xeon, Intel Xeon 6975P-C).", "r²SCAN+rVV10 relaxation in our DFT code, 10 runs (109 atoms): 136 to 3,948 s each on 16 vCPUs (AMD EPYC 9755, Intel Xeon 6975P-C, Intel Xeon Platinum 8488C).", "HSE06 single point in our DFT code (108 atoms): 206 s on 16 vCPUs (Intel Xeon).", "HSE06 relaxation in our DFT code, 10 runs (109 atoms): 13 to 31 s each on one H100.", "HSE06 search for a lower electronic state in our DFT code, 4 runs (109 atoms): 33 to 67 s each on one H100.", "r²SCAN+rVV10 search for a lower electronic state in our DFT code, 4 runs (109 atoms): 393 to 856 s each on 16 vCPUs (AMD EPYC 9755, Intel Xeon Platinum 8488C).", "screened hybrid single point in our DFT code (108 atoms): 26 s on one H100.", "screened hybrid single point with a search for a lower electronic state in our DFT code, 3 runs (109 atoms): 87 to 112 s each on one H100.", "rev-vdW-DF2 single point in our DFT code (108 atoms): 39 s on 16 vCPUs (Intel Xeon).", "rev-vdW-DF2 relaxation with a search for a lower electronic state in our DFT code, 3 runs (109 atoms): 269 to 298 s each on 16 vCPUs (AMD EPYC 9755).", "r²SCAN+rVV10 spin–orbit single point in our DFT code (108 atoms): 21 s on one H100.", "r²SCAN+rVV10 spin–orbit single point with a search for a lower electronic state in our DFT code, 3 runs (109 atoms): 32 to 64 s each on one H100."]}